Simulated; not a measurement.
{"formula": "Sc6AsP2Se3", "space_group": "C2/m", "property": "optical response and colour of a metal", "method": {"name": "r²SCAN", "program": "dft", "known_error": "In our tests on 21 metals, its reflectance near 633 nm missed the measured one by 4 percentage points in the median, but by 19 to 28 in copper, TiN and AuAl₂, and in an earlier test by 38 in VN."}, "notes": ["The spectrum is that of independent particles, without local fields or spin–orbit coupling. The free electrons' damping isn't calculated, but taken as 0.1 eV. The transitions between bands are smeared by 0.1 eV, and their lifetimes, which would smooth peaks and dips, are left out.", "A reflectance is a flat surface's at normal incidence, and the colour is that of its mirror reflection in daylight. They and ε are means over polarisations. The film is free-standing and has that mean ε, and the sunlight is AM1.5G. The sphere is far smaller than the wavelength, and a value for a range is a mean over photon energy.", "The lowest plasmon is taken as the first energy at which ε₁ rises through zero with an ε₂ under 2, or under 5 if that zero is sharp. The strongest peak of energy loss can lie far higher."], "structure": {"cell": {"a": 16.77, "b": 3.812, "c": 7.707, "beta": 104.07}, "sites": [["Sc", "4i", 0.1656, 0, 0.1028], ["Sc", "4i", 0.173, 0, 0.5706], ["Sc", "4i", 0.4931, 0, 0.7539], ["As", "2a", 0, 0, 0], ["P", "4i", 0.3331, 0, 0.6653], ["Se", "2c", 0, 0, 0.5], ["Se", "4i", 0.3345, 0, 0.166]], "relaxed_in": "r²SCAN", "starting_structure": "a calculated one from the Alexandria database"}, "values": {"unscreened_plasma_energy_of_free_electrons_eV": 3.75, "least_unscreened_plasma_energy_over_polarisations_eV": 2.99, "polarisation_of_plasmon_and_onset": "in the direction in which the crystal conducts best", "lowest_plasmon_eV": 1.48, "interband_onset_eV": null, "width_of_clear_window_above_plasmon_eV": 0.0, "reflectance_percent": {"450 nm": 32, "550 nm": 28, "633 nm": 25, "650 nm": 25}, "permittivity_at_633_nm": {"ε1": 5.5, "ε2": 5.3}, "interband_ε2": {"0.5 eV": 14, "0.75 eV": 3.7, "1 eV": 4.7, "1.25 eV": 5.9, "1.5 eV": 3.9, "2 eV": 5.2, "3 eV": 7.9, "5 eV": 9.8}, "colour_CIELAB": {"L*": 60, "a*": -1, "b*": -6, "C*": 6}, "sunlight_absorbed_by_an_opaque_piece_percent": 59, "daylight_through_a_10_nm_film_percent": 54, "width_of_hyperbolic_range_eV": 0.11, "absorption_of_a_small_sphere_in_water_um2_per_um3": {"400 to 700 nm": 12, "700 to 1350 nm": 15}, "mean_interband_ε2_from_800_to_2500_nm": 5.5}, "ground_state": {"method": "r²SCAN", "program": "dft", "energy_above_hull_meV_per_atom": 10, "magnetic_order": "none"}, "notes_on_the_results": {"notes": ["The free electrons' plasma energy is 3.75 eV (4.2 along b, 3.9 at 30° from a and 3.0 at 16° from c). The plasmon is given for light polarised in the direction in which the crystal conducts best. With the transitions between bands, the lowest plasmon lies at 1.48 eV, where that polarisation's ε₁ rises through zero and ε₂, with the free electrons' part, is 2.5. With such a loss a zero counts only if its width is under a fifth of its energy, and this one's width is 0.23 eV, which depends on the assumed damping.", "Up to 8 eV, the mean ε₂ of the transitions between bands has local peaks of 7.6 at 1.2 eV and 9.8 at 5.0 eV. For light polarised in the direction in which the crystal conducts best, the ε₂ of the transitions between bands is already over 1 at 0.3 eV, the lowest energy that is looked at, so no onset is given. It is over 1 at the plasmon, so no clear window, in which it would stay under 1, opens there.", "At 633 nm, depending on the polarisation, the reflectance runs from 23 to 30%, a contrast of 7 points.", "Between 0.5 and 5 eV, a small sphere of it in water absorbs with its most prominent peak at 1.34 eV, where its cross-section for each volume is 34 μm² per μm³ and ε is −3.1 + 2.9i for the polarisation that absorbs most. The sphere's plasmon needs ε₁ near −3.5 and a small ε₂.", "From 0.90 eV to 1.01 eV the crystal is hyperbolic: ε₁ is negative for one polarisation and positive for another, and in both larger in size than ε₂. The loss matters least at 0.96 eV, where ε is −14 + 3.8i along b and 9.0 + 6.6i at 38° from c. Its lower end is set by the positive ε₁, and just beyond it ε is 4.0 + 4.1i at 37° from c. Its upper end is set by the positive ε₁, and just beyond it ε is 11 + 11i at 38° from a."]}, "run_times": {"this_property": ["r²SCAN single point with independent-particle optics (12 atoms, 288 k-points, 144-point k-mesh for the optics, 170 bands, k·p interpolation between the k-points): 71 s on 16 vCPUs (AMD EPYC)."]}}